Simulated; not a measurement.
{"formula": "Ti6AuGa", "space_group": "Pm-3", "property": "surface energy and work function", "of": {"face": "(1 1 1)", "termination": "half a plane of Au, with 3 Ti at 0.74 Å beneath it as cut"}, "method": {"name": "r²SCAN on a slab", "program": "dft", "known_error": "In our r²SCAN tests on four faces of Fe and Ni, work functions were 0.25 to 1.0 eV too low, and Fe's mean surface energy matched measurement; other magnets' are untested."}, "notes": ["The slab was started in the crystal's magnetic order, and no other was tried at the face.", "The surface stress is rough: in our test on one face of a metal, it went from 0.8 to 1.9 N/m with the mesh and the thickness.", "The moments are sizes, for each element's outermost atoms, however deep those lie. Each is within a sphere whose radius is about 0.4 of its atom's shortest bond, so a change in that bond at the face changes the value by that alone.", "The cut leaves half of one plane on each side, and a face that ends in a whole plane can have very different values.", "The cut breaks 33.6 Ti–Ti (2.54 to 3.11 Å), 13.5 Ti–Au (2.83 Å) and 13.5 Ti–Ga (2.84 Å) bonds per nm², for the two new faces together.", "The slab is bare and stoichiometric. A learned potential (PET-OMat) chose its cut and starting positions, from which r²SCAN relaxed it. A reconstruction may have been missed, and no other thickness was tried.", "The values leave out spin–orbit coupling."], "caution": "Some of these results are doubtful; see the notes after them.", "values": {"surface_energy_J_per_m2": 2.09, "work_function_eV": 3.58, "tensile_surface_stress_averaged_over_directions_N_per_m": 1.4, "outer_atoms_move_out_from_slab_middle_A": {"Au": -0.2}, "moment_within_spheres_of_topmost_atoms_μB": {"Ti": 1.09}, "their_moment_within_spheres_in_the_crystal_μB": {"Ti": {"least": 0, "greatest": 0.36}}}, "structure": {"cell": {"a": 5.074}, "sites": [["Ti", "6f", 0.2486, 0, 0.5], ["Au", "1a", 0, 0, 0], ["Ga", "1b", 0.5, 0.5, 0.5]], "relaxed_in": "r²SCAN", "starting_structure": "a calculated one from the Open Quantum Materials Database", "slab": {"atoms": 64, "thickness_A": 11.7, "surface_cell": {"a": 7.18, "b": 12.42, "gamma": 89.9}}}, "ground_state": {"method": "r²SCAN", "program": "dft", "energy_above_hull_meV_per_atom": 0, "magnetic_order": "antiferromagnetic", "kind_of_order_is_decided_in_this_method": false}, "notes_on_the_results": {"notes": ["Those differ slightly, which adds to the error of any difference between the runs, and can by itself fail a check.", "Another cut of this face gives 2.1 J/m², as the mean of its two sides.", "The remaining notes are on the crystal's structure and ground state.", "The magnetic order is undecided, since the lowest states are too close to rank with confidence. DFT often gives a metal weak moments that the real one lacks, so this one's may not be real."]}, "run_times": {"this_property": ["The learned potential PET-OMat, first guess at the structure, which DFT may not use (16 atoms): 10 s on 4 vCPUs (AMD EPYC).", "The learned potential PET-OMat, screening and relaxations of candidate slabs, 4 runs (at most 96 atoms): from 25 s to 79 s (both of those: 1 face) on 16 vCPUs, summing to 3.6 min.", "r²SCAN relaxation in a fixed cell, 3 runs (spin-polarised, cell with vacuum): from 9.7 min (48 atoms, 36 k-points, 6 steps) to 22 min (64 atoms, 24 k-points, 7 steps) on 16 vCPUs, summing to 46 min.", "r²SCAN relaxation in a fixed cell (64 atoms, 18 k-points, spin-polarised, cell with vacuum, 8 steps): 40 s on one H100 GPU.", "r²SCAN single point, 3 runs (spin-polarised, cell with vacuum): from 5.9 min (48 atoms, 64 k-points) to 15 min (64 atoms, 44 k-points) on 16 vCPUs (Intel Xeon), summing to 28 min.", "r²SCAN single point (16 atoms, 832 k-points, spin-polarised): 2.9 min on 4 vCPUs (Intel Xeon).", "r²SCAN single point, 5 runs (spin-polarised): from 6 s (16 atoms, 880 k-points) to 26 s (64 atoms, 40 k-points, cell with vacuum) on one H100 GPU, summing to 62 s.", "r²SCAN relaxation in a fixed cell, unfinished (96 atoms, 16 k-points, spin-polarised, cell with vacuum): 5.0 h on 32 vCPUs (Intel Xeon).", "r²SCAN relaxation in a fixed cell, with its SCF unconverged (32 atoms, 48 k-points, spin-polarised, cell with vacuum): 70 s on one H100 GPU.", "r²SCAN relaxation in a fixed cell (32 atoms, 48 k-points, spin-polarised, cell with vacuum, 6 steps): 1.9 h on 32 vCPUs (Intel Xeon).", "Together these used 241 vCPU-hours and 2.9 min of an H100.", "These runs were for 6 cuts of its faces together."]}}